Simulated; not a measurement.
{"formula": "LiCr2PaO8", "space_group": "I-4m2", "property": "magnetic ground state among collinear orders", "method": {"name": "r²SCAN", "program": "dft", "known_error": "On insulators without a U in our tests, it told rightly whether a magnet has a net moment or is an antiferromagnet in 124 of 135, missed measured ordered moments by 0.4 μB on average, and gave an order to 9 of 22 that really have none. Its competing phases and elements may have used any of our builds. Put on one zero, their energies agreed within 0.13 meV per atom in nine of ten, but about one magnetic run in fifty ended in another state."}, "notes": ["The moments are spins alone, and a site's is that within a sphere whose radius is about 0.4 of its atom's shortest bond.", "A label such as Cr1 counts that element's sites, in the structure's order.", "The values with spin–orbit coupling rest on a further run, with no atom moved and the spins started along c. All the others leave it out.", "Few compounds of Pa have been made, so a missing competing phase is likelier than usual."], "caution": "Some of these results are doubtful; see the notes after them.", "values": {"magnetic_order": "antiferromagnetic", "kind_of_order_is_decided_in_this_method": true, "net_moment_μB_per_formula_unit": 0.0, "site_moments_μB": {"Cr1": [1.38, -1.38]}, "with_spin_orbit": {"sizes_of_spin_moments_μB": {"Cr": {"from": 0.0, "to": 1.38}}}, "without_it_on_the_same_k_points": {"sizes_of_spin_moments_μB": {"Cr": {"from": 0.0, "to": 1.38}}}, "list_of_orders": [{"order": "the ground state's order (spins opposed in all of the Cr1–Cr1 pairs at 5.84 Å, none at 6.38 Å and none at 6.92 Å)", "energy_meV_per_magnetic_atom": -4.5}, {"order": "spins opposed in half of the Cr1–Cr1 pairs at 5.84 Å, all at 6.38 Å and half at 6.92 Å", "energy_meV_per_magnetic_atom": -1.6}, {"order": "spins opposed in half of the Cr1–Cr1 pairs at 5.84 Å, all at 6.38 Å and all at 6.92 Å", "energy_meV_per_magnetic_atom": -0.9}, {"order": "spins opposed in half of the Cr1–Cr1 pairs at 5.84 Å, none at 6.38 Å and all at 6.92 Å", "energy_meV_per_magnetic_atom": -0.7}, {"order": "parallel spins", "energy_meV_per_magnetic_atom": 0}]}, "structure": {"cell": {"a": 6.917, "c": 6.383}, "sites": [["Li", "2a", 0, 0, 0], ["Cr", "2b", 0, 0, 0.5], ["Cr", "2c", 0, 0.5, 0.25], ["Pa", "2d", 0, 0.5, 0.75], ["O", "8i", 0.2018, 0, 0.3357], ["O", "8i", 0.3146, 0, 0.911]], "relaxed_in": "r²SCAN", "starting_structure": "a calculated one from the Alexandria database"}, "ground_state": {"method": "r²SCAN", "program": "dft", "energy_above_hull_meV_per_atom": 85}, "notes_on_the_results": {"notes": ["By their coarse meshes of k-points, the list's energies can be several meV off.", "Spins are opposed in all of the Cr1–Cr1 pairs at 5.84 Å and in none at 6.38 Å. The spins form alternating (100) layers, 3.5 Å apart.", "This is the lowest state found from 11 collinear starts. The list's distances and energies, per magnetic atom, are from rougher runs with fewer k-points, on the structure relaxed from parallel spins. With the full k-points, and relaxed only where that promised a gain, this state lies 4.5 meV per magnetic atom below parallel spins. Relaxing this order promised next to no gain, so its structure is the one to which the parallel start relaxed. The list leaves out the state without moments, which lies at +1047. The atoms that count as magnetic here are half of the Cr.", "Without a U, the gap in r²SCAN of a compound with moments on an open d shell can be several times too narrow."]}}